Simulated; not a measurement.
{"formula": "NiPtAg2", "space_group": "P4mm", "property": "relaxed structure and formation energy", "method": {"name": "r²SCAN", "program": "dft", "known_error": "On magnetic metals in our tests, it missed measured formation enthalpies by 0.08 eV per atom and volumes by 2% on average. Its competing phases and elements may have used any of our builds. Put on one zero, their energies agreed within 0.13 meV per atom in nine of ten, but about one magnetic run in fifty ended in another state."}, "notes": ["A learned potential took the relaxation's first steps, and DFT finished it. No distortion of lower symmetry was looked for, except any that an order of spins or orbitals brings, so the crystal may be unstable against one.", "The values with spin–orbit coupling rest on a further run, with no atom moved and the spins started along c. All the others leave it out.", "The hull is built from a list of measured and predicted phases of these elements, in the same method. Most of those were relaxed by a learned potential and then loosely by DFT, which in a few left the potential's cell as it was.", "In our tests the cohesive energies of 22 transition metals missed by 0.4 eV per atom on average, and a compound carries its elements' errors in proportion.", "The states at the Fermi level are averaged over about 0.1 eV.", "A label such as Ag1 counts that element's sites, in the structure's order.", "The formation energy is relative to ferromagnetic fcc Ni, fcc Pt and fcc Ag.", "Our list of phases has no other structure of this formula, so none was compared.", "r²SCAN can give a metal moments that are too large, or that the real one lacks, and can choose the wrong order."], "caution": "Some of these results are doubtful; see the notes after them.", "values": {"formation_energy_eV_per_atom": 0.037, "energy_above_hull_meV_per_atom": 103, "cohesive_energy_eV_per_atom": 3.98, "band_gap_eV": 0.0, "states_at_fermi_level_per_eV_per_atom": 0.65, "unenhanced_sommerfeld_coefficient_mJ_per_K2_per_mol_of_atoms": 1.54, "density_g_per_cm3": 12.91, "volume_Å3_per_atom": 15.1, "magnetic_order": "antiferromagnetic", "kind_of_order_is_decided_in_this_method": false, "net_moment_μB_per_formula_unit": 0.0, "formation_energy_with_spin_orbit_eV_per_atom": 0.043, "band_gap_with_spin_orbit_eV": 0.0, "states_at_fermi_level_with_spin_orbit_per_eV_per_atom": 0.69, "dimensions_of_bonding": 3, "is_polar": true, "nearest_neighbours_Å": {"Ni–Pt": 2.56, "Ni–Ag": 2.71, "Ag–Ag": 2.79}, "neighbours": {"Ni": "4 Pt at 2.56 Å, 4 Ag at 2.71 Å and 4 Ni at 2.79 Å [cuboctahedron]", "Pt": "4 Ni at 2.56 Å, 4 Pt at 2.79 Å and 4 Ag at 2.89 Å [cuboctahedron]", "Ag1": "8 Ag (4 at 2.79 and 4 at 2.92 Å) and 4 Pt at 2.89 Å [cuboctahedron]", "Ag2": "4 Ni at 2.71 Å and 8 Ag (4 at 2.79 and 4 at 2.92 Å) [cuboctahedron]"}, "lowest_mixture_of_other_formulas": [{"formula": "NiPt", "space_group": "P4/mmm", "share_of_atoms": 0.5, "formation_energy_eV_per_atom": -0.132, "structure_is_from": "the Materials Project"}, {"formula": "Ag", "share_of_atoms": 0.5}], "energy_above_that_mixture_meV_per_atom": 103}, "structure": {"cell": {"a": 2.792, "c": 7.749}, "sites": [["Ni", "1a", 0, 0, 0], ["Pt", "1b", 0.5, 0.5, 0.2097], ["Ag", "1a", 0, 0, 0.4821], ["Ag", "1b", 0.5, 0.5, 0.7604]], "relaxed_in": "r²SCAN", "before_relaxation": {"source": "a calculated one from the Alexandria database", "space_group": "P4mm", "cell": {"a": 2.804, "c": 7.919}, "sites": [["Ni", "1a", 0, 0, 0], ["Pt", "1b", 0.5, 0.5, 0.2111], ["Ag", "1a", 0, 0, 0.4817], ["Ag", "1b", 0.5, 0.5, 0.7611]]}}, "notes_on_the_results": {"notes": ["The magnetic order is undecided, since the lowest states are too close to rank with confidence."]}, "run_times": {"relaxation_and_ground_state": ["The learned potential PET-OMat, first guess at the structure, which DFT may not use (4 atoms): 10 s on 4 vCPUs (AMD EPYC).", "r²SCAN single point, 14 runs: from 7 s (4 atoms, 128 k-points, spin-polarised) to 50 s (16 atoms, 196 k-points, spin-polarised, light settings) on 4 vCPUs (AMD EPYC), summing to 4.2 min.", "r²SCAN single point, 7 runs (spin-polarised): from 26 s (16 atoms, 250 k-points, light settings) to 2.4 min (16 atoms, 1,152 k-points) on 16 vCPUs, summing to 6.3 min.", "r²SCAN relaxation (4 atoms, 588 k-points, spin-polarised, 6 steps): 32 s on 4 vCPUs (Intel Xeon).", "r²SCAN relaxation, 6 runs (spin-polarised): from 34 s (4 atoms, 4,608 k-points, 6 steps) to 3.2 min (16 atoms, 1,152 k-points, 4 steps) on 16 vCPUs, summing to 7.8 min.", "r²SCAN single point, 2 runs (spin-polarised): 87 s (8 atoms, 784 k-points) and 4.3 min (16 atoms, 392 k-points) on 16 vCPUs (AMD EPYC).", "r²SCAN relaxation, 2 runs (spin-polarised, 4 steps): 3.3 min (8 atoms, 784 k-points) and 10 min (16 atoms, 392 k-points) on 16 vCPUs (AMD EPYC).", "r²SCAN single point with band energies (16 atoms, 392 k-points, bands at 147 k-points, spin-polarised): 44 s on 16 vCPUs (AMD EPYC).", "r²SCAN single point with density of states (16 atoms, 121 k-points, 968-point k-mesh for the density of states, spin-polarised): 38 s on 16 vCPUs (AMD EPYC).", "r²SCAN+SOC single point with density of states (16 atoms, 121 k-points, 968-point k-mesh for the density of states): 98 s on 16 vCPUs (AMD EPYC).", "Together these used 10 vCPU-hours."]}}